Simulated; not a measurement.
{"formula": "CaScFe2Si2C", "space_group": "Cm", "property": "relaxed structure and formation energy", "method": {"name": "r²SCAN", "program": "dft", "known_error": "On magnetic metals in our tests, it missed measured formation enthalpies by 0.08 eV per atom and volumes by 2% on average. Its competing phases and elements may have used any of our builds. Put on one zero, their energies agreed within 0.13 meV per atom in nine of ten, but about one magnetic run in fifty ended in another state."}, "notes": ["A learned potential took the relaxation's first steps, and DFT finished it. No distortion of lower symmetry was looked for, except any that an order of spins or orbitals brings, so the crystal may be unstable against one.", "The hull is built from a list of measured and predicted phases of these elements, in the same method. Most of those were relaxed by a learned potential and then loosely by DFT, which in a few left the potential's cell as it was.", "In our tests the cohesive energies of 22 transition metals missed by 0.4 eV per atom on average, and a compound carries its elements' errors in proportion.", "The states at the Fermi level are averaged over about 0.1 eV.", "A label such as Fe1 counts that element's sites, in the structure's order.", "Our list of phases has no other structure of this formula, so none was compared.", "r²SCAN puts the magnetic metals Cr, Fe and Co too low in energy beside many of their compounds, so one that has been made can seem unstable, most of all where that element is among its competing phases. In our tests, the formation energies of CoSb, Co₂P, Zr₂Co, HfCo₂, FeGe, FeSi and Cr₃Si lay about 0.1 to 0.2 eV per atom above measured ones, but those of Pt's alloys with Cr or Fe (CrPt₃, FePt, FePt₃ and Fe₃Pt) lay about as far below.", "r²SCAN can give a metal moments that are too large, or that the real one lacks, and can choose the wrong order."], "caution": "Some of these results are doubtful; see the notes after them.", "structure": {"cell": {"a": 10.347, "b": 3.887, "c": 6.688, "beta": 129.5}, "sites": [["Ca", "2a", 0, 0, 0], ["Sc", "2a", 0.1194, 0, 0.6628], ["Fe", "2a", 0.3663, 0, 0.5278], ["Fe", "2a", 0.7697, 0, 0.1415], ["Si", "2a", 0.4093, 0, 0.2362], ["Si", "2a", 0.7219, 0, 0.4367], ["C", "2a", 0.5731, 0, 0.8268]], "relaxed_in": "r²SCAN", "before_relaxation": {"source": "a calculated one from the Open Quantum Materials Database", "space_group": "Cm", "cell": {"a": 10.384, "b": 3.876, "c": 6.672, "beta": 129.59}, "sites": [["Ca", "2a", 0, 0, 0], ["Sc", "2a", 0.1207, 0, 0.6605], ["Fe", "2a", 0.3649, 0, 0.5252], ["Fe", "2a", 0.7684, 0, 0.1405], ["Si", "2a", 0.4084, 0, 0.2341], ["Si", "2a", 0.722, 0, 0.4372], ["C", "2a", 0.5709, 0, 0.8244]]}}, "values": {"formation_energy_eV_per_atom": -0.429, "energy_above_hull_meV_per_atom": 61, "cohesive_energy_eV_per_atom": 5.06, "band_gap_eV": 0.0, "states_at_fermi_level_per_eV_per_atom": 0.34, "unenhanced_sommerfeld_coefficient_mJ_per_K2_per_mol_of_atoms": 0.81, "density_g_per_cm3": 4.24, "volume_Å3_per_atom": 14.82, "magnetic_order": "ferrimagnetic", "kind_of_order_is_decided_in_this_method": false, "net_moment_μB_per_formula_unit": 0.17, "dimensions_of_bonding": 3, "is_polar": true, "nearest_neighbours_Å": {"Fe–C": 1.77, "Fe–Si": 2.26, "Sc–C": 2.42, "Ca–C": 2.61}, "neighbours": {"Ca": "2 C at 2.61 Å (96° apart), 5 Si (1 at 2.95 and 4 at 3.01 Å), 6 Fe at 3.02 to 3.18 Å and 3 Sc (1 at 3.19 and 2 at 3.62 Å) [1 more Si at 3.45 Å]", "Sc": "2 C at 2.42 Å (107° apart), 6 Fe at 2.90 to 3.21 Å, 6 Si at 2.96 to 3.36 Å and 3 Ca (1 at 3.19 and 2 at 3.62 Å)", "Fe1 and Fe2": "1 C at 1.77 Å, 3 Si at 2.26 to 2.32 Å, 2 Fe at 2.86 Å, 3 Sc at 2.90 to 3.21 Å and 3 Ca at 3.02 to 3.18 Å", "Si1": "3 Fe at 2.26 Å, 1 Si at 2.60 Å, 3 Sc (2 at 2.96 and 1 at 3.01 Å) and 2 Ca at 3.01 Å [1 more Ca at 3.45 Å]", "Si2": "3 Fe (2 at 2.29 and 1 at 2.32 Å), 1 Si at 2.60 Å, 3 Ca (1 at 2.95 and 2 at 3.01 Å) and 2 Sc at 3.04 Å", "C": "2 Fe at 1.77 Å (174° apart), 2 Sc at 2.42 Å and 2 Ca at 2.61 Å [CFe₂Sc₂Ca₂ octahedron, uneven bonds, angles 78 to 107°]"}, "shortest_distances_of_other_pairs_Å": {"Ca–Ca": 3.89, "Sc–Sc": 3.89}, "lowest_mixture_of_other_formulas": [{"formula": "ScFe2Si2", "space_group": "Pbcm", "share_of_atoms": 0.503, "formation_energy_eV_per_atom": -0.567, "structure_is_from": "the Materials Project"}, {"formula": "Ca2C3", "space_group": "C2/m", "share_of_atoms": 0.203, "formation_energy_eV_per_atom": -0.28, "structure_is_from": "our own calculations"}, {"formula": "Sc2Fe2Si2C", "space_group": "C2/m", "share_of_atoms": 0.148, "formation_energy_eV_per_atom": -0.588, "structure_is_from": "OQMD"}, {"formula": "Ca5Si3", "space_group": "I4/mcm", "share_of_atoms": 0.099, "formation_energy_eV_per_atom": -0.564, "structure_is_from": "the Materials Project"}, {"formula": "Fe8Si", "space_group": "C2/m", "share_of_atoms": 0.048, "formation_energy_eV_per_atom": -0.115, "structure_is_from": "our own calculations"}], "energy_above_that_mixture_meV_per_atom": 61}, "notes_on_the_results": {"notes": ["Another order lies about as low in the rougher runs, and the net moment is small, so the kind of order isn't decided.", "The formation energy is relative to fcc Ca, hcp Sc (ferromagnetic in r²SCAN, unlike the real metal; the moments lower that metal by about 40 meV per Sc atom), ferromagnetic bcc Fe, diamond Si and graphite."]}, "run_times": {"relaxation_and_ground_state": ["The learned potential PET-OMat, first guess at the structure, which DFT may not use (7 atoms): 11 s on 4 vCPUs (AMD EPYC).", "r²SCAN single point, 2 runs (7 atoms, spin-polarised): 93 s (360 k-points, light settings) and 2.2 min (96 k-points) on 4 vCPUs (AMD EPYC).", "r²SCAN relaxation, 4 runs: from 12 s (7 atoms, 360 k-points, 6 steps) to 44 s (14 atoms, 192 k-points, spin-polarised, 6 steps) on 16 vCPUs, summing to 1.8 min.", "r²SCAN single point, 4 runs (7 atoms, light settings): from 12 s (400 k-points) to 28 s (400 k-points, spin-polarised) on 4 vCPUs (AMD EPYC), summing to 83 s.", "r²SCAN single point, 19 runs (spin-polarised): from 14 s (7 atoms, 450 k-points, light settings) to 70 s (14 atoms, 576 k-points) on 16 vCPUs (AMD EPYC), summing to 9.4 min.", "r²SCAN single point with band energies (7 atoms, 980 k-points, bands at 596 k-points, spin-polarised): 40 s on 16 vCPUs (AMD EPYC).", "Together these used 3.5 vCPU-hours."]}}